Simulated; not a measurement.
{"formula": "La2Ni2AsP", "space_group": "P-6m2", "property": "relaxed structure and formation energy", "method": {"name": "r²SCAN", "program": "dft", "known_error": "On compounds other than oxides and halides in our tests, it missed measured formation enthalpies by 0.06 eV per atom and volumes by 1.6% on average. Its competing phases and elements may have used any of our builds. Put on one zero, their energies agreed within 0.13 meV per atom in nine of ten, but about one magnetic run in fifty ended in another state."}, "notes": ["A learned potential took the relaxation's first steps, and DFT finished it. No distortion of lower symmetry was looked for, except any that an order of spins or orbitals brings, so the crystal may be unstable against one.", "The hull is built from a list of measured and predicted phases of these elements, in the same method. Most of those were relaxed by a learned potential and then loosely by DFT, which in a few left the potential's cell as it was.", "In our tests the cohesive energies of 22 transition metals missed by 0.4 eV per atom on average, and a compound carries its elements' errors in proportion.", "The states at the Fermi level are averaged over about 0.1 eV.", "A label such as Ni1 counts that element's sites, in the structure's order.", "Our list of phases has no other structure of this formula, so none was compared."], "structure": {"cell": {"a": 4.08, "c": 8.266}, "sites": [["La", "2g", 0, 0, 0.244], ["Ni", "1c", "1/3", "2/3", 0], ["Ni", "1f", "2/3", "1/3", 0.5], ["As", "1d", "1/3", "2/3", 0.5], ["P", "1e", "2/3", "1/3", 0]], "relaxed_in": "r²SCAN", "before_relaxation": {"source": "a calculated one from the Open Quantum Materials Database", "space_group": "P-6m2", "cell": {"a": 4.099, "c": 8.192}, "sites": [["La", "2g", 0, 0, 0.244], ["Ni", "1c", "1/3", "2/3", 0], ["Ni", "1f", "2/3", "1/3", 0.5], ["As", "1d", "1/3", "2/3", 0.5], ["P", "1e", "2/3", "1/3", 0]]}}, "values": {"formation_energy_eV_per_atom": -1.221, "energy_above_hull_meV_per_atom": 30, "cohesive_energy_eV_per_atom": 5.12, "band_gap_eV": 0.0, "states_at_fermi_level_per_eV_per_atom": 0.35, "unenhanced_sommerfeld_coefficient_mJ_per_K2_per_mol_of_atoms": 0.83, "density_g_per_cm3": 6.98, "volume_Å3_per_atom": 19.86, "magnetic_order": "none", "dimensions_of_bonding": 3, "is_polar": false, "nearest_neighbours_Å": {"Ni–As": 2.36, "Ni–P": 2.36, "La–Ni": 3.1}, "neighbours": {"La": "6 Ni (3 at 3.10 and 3 at 3.17 Å), 3 P at 3.10 Å and 3 As at 3.17 Å [LaP₃As₃ octahedron, angles 80 to 99°]", "Ni1": "3 P at 2.36 Å and 6 La at 3.10 Å [NiP₃ trigonal plane]", "Ni2": "3 As at 2.36 Å and 6 La at 3.17 Å [NiAs₃ trigonal plane]", "As": "3 Ni at 2.36 Å and 6 La at 3.17 Å [AsNi₃La₆ tricapped trigonal prism]", "P": "3 Ni at 2.36 Å and 6 La at 3.10 Å"}, "lowest_mixture_of_other_formulas": [{"formula": "LaNiP", "space_group": "P6_3/mmc", "share_of_atoms": 0.5, "formation_energy_eV_per_atom": -1.277}, {"formula": "LaAs", "space_group": "Fm-3m", "share_of_atoms": 0.333, "formation_energy_eV_per_atom": -1.838, "structure_is_from": "the Materials Project"}, {"formula": "Ni", "share_of_atoms": 0.167}], "energy_above_that_mixture_meV_per_atom": 30}, "notes_on_the_results": {"notes": ["Through its 3 As and 3 P, La shares faces with 2 La, edges with 6 La and 6 Ni, and corners with 12 La (La–P/As–La 135 to 136°) and 6 Ni. Through its 3 P, Ni1 shares edges with 6 La, and corners with 6 La and 6 Ni (Ni–P–Ni 120°). Through its 3 As, Ni2 shares edges with 6 La, and corners with 6 La and 6 Ni (Ni–As–Ni 120°).", "The formation energy is relative to double hcp La, ferromagnetic fcc Ni, black As (not its usual form) and black P (measured enthalpies usually start from red P or else from white P, which lies higher).", "No lower state came from starting with parallel spins."]}, "run_times": {"relaxation_and_ground_state": ["The learned potential PET-OMat, first guess at the structure, which DFT may not use (6 atoms): 12 s on 4 vCPUs (AMD EPYC).", "r²SCAN single point, 5 runs (6 atoms): from 7 s (108 k-points, spin-polarised) to 15 s (405 k-points, spin-polarised, light settings) on 4 vCPUs (AMD EPYC), summing to 58 s.", "r²SCAN relaxation (6 atoms, 405 k-points, 5 steps): 19 s on 4 vCPUs (AMD EPYC).", "r²SCAN relaxation (6 atoms, 864 k-points, 4 steps): 7 s on 16 vCPUs (AMD EPYC).", "r²SCAN single point with band energies (6 atoms, 500 k-points, bands at 158 k-points): 17 s on 4 vCPUs (AMD EPYC).", "Together these used 8.9 vCPU-minutes."]}}